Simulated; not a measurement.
{"formula": "CaI2", "space_group": "P-3m1", "property": "the band gap in LAK, TASK, mTASK or HLE17, semilocal stand-ins for a hybrid", "method": {"name": "a meta-GGA made for gaps, starting from the crystal as relaxed in r²SCAN+rVV10", "program": "VASP 6.6.1", "settings": {"functional": "mTASK"}, "run_in": "mTASK", "in_general": "Each meta-GGA is self-consistent on the ground state's structure and magnetic order, without spin–orbit coupling. In our tests against measured gaps, mean errors for s–p semiconductors and wide-gap insulators were: TASK +0.1 and −0.5 eV, mTASK +0.4 and +0.5, LAK −0.2 and −2.4, HLE17 −0.3 and −1.7, and r²SCAN −0.6 and −2.5. All were low for oxides with empty d shells, and TASK averaged −0.7 in oxides and fluorides. VASP gives the levels, and our own scripts find the band edges. Any check in GPAW calls Libxc through a wrapper of our own for LAK and HLE17, and makes some of its PAW files afresh."}, "structure": {"cell": {"a": 4.468, "c": 6.973}, "sites": [["Ca", "1a", 0, 0, 0], ["I", "2d", "1/3", "2/3", 0.2541]], "relaxed_in": "r²SCAN+rVV10", "starting_structure": "a calculated one from the Materials Project"}, "values": {"band_gap_in_mTASK_in_eV": 5.6, "excess_of_the_least_direct_gap_over_the_band_gap_in_mTASK_in_eV": 0.67}, "notes_on_the_results": {"notes": ["Band gap in mTASK, by VASP, on the structure that r²SCAN+rVV10 gave: 5.60 eV, indirect, from Γ to M. The least direct gap is 6.27 eV, at a point near k = (0, 0.3, 0.15). Here k is in the reciprocal axes of the conventional cell.", "Band gap in r²SCAN+rVV10 itself, by our DFT code in the ground state: 3.90 eV, indirect, from Γ to M."]}, "run_times": {"this_calculation": ["VASP, mTASK ground state and band-edge search (3 atoms, 100 k-points): 43 s on 16 vCPUs (AMD EPYC)."]}}